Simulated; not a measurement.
{"property": "binding energies and charge levels of a defect pair", "host": "zinc-blende GaAs", "formula": "GaAs", "space_group": "F-43m", "defect": "Se on a site of As next to a vacancy of Ga", "symbol": "Se_As–v_Ga", "method": "The defects' values and the gaps are calculated by DFT, and not measured. The main ones are the hybrid HSE06's, with r²SCAN's beside them where those were obtained. The program is the DFT code, a plane-wave PAW code, at 420 eV, with one mean-value k-point in each supercell. In every functional the cell is held at r²SCAN's lattice, and the host's sites and the distances between them are r²SCAN's. At each charge r²SCAN relaxed many starts in the small cell (sites, bonds made or broken, spins and random moves), and the best of those in the main cell. HSE06 then relaxed the best few at the charges that might be stable, with further starts where a carrier might settle on one atom. In the main cell the lowest states' energies add r²SCAN's change from that k-point to a 2×2×2 mesh. Charged cells have Kumagai and Oba's correction (Phys. Rev. B 89, 195205), by our own code, with the static permittivity. Band edges are the perfect crystal's in the same functional, a hybrid's from a coarse mesh plus r²SCAN's change to a fine one, and they aren't shifted to the measured gap. As a check of the size, r²SCAN's lowest structures were relaxed again in the large cell. There is no spin–orbit coupling, dispersion term or vibrational energy. Each run's spin is collinear and fixed. Open shells with no net spin were tried only on dangling bonds in a covalent crystal, or where some moments had turned over by themselves. Holes on separate anions were mostly tried only with parallel spins, so their net spin is undecided.", "known_error": "Against 60 measured levels of pairs, most of them in Si and none a deep one in an oxide, this method's HSE06 missed by 0.09 eV on average and by at most 0.42, so close levels or spins may be in the wrong order, and 14 of the 60 came out metastable or at or beyond a band's edge. Against 18 measured binding energies HSE06 missed by 0.21 eV on average and by at most 0.74, nearly always binding too strongly. Other functionals' values weren't checked against measurements. Levels in wide-gap oxides and nitrides are probably less sure, since they move with the share of exact exchange. The large cell moved about 95% of r²SCAN's levels and bindings by 0.09 eV or less, though it tends to move a layered host's further. Searching 61 defects again, with three times the random moves, found a lower state in HSE06 for 5 of them, by 0.2 to 0.5 eV, and at 7 of 183 stable charges.", "definitions": "The two parts are nearest neighbours of their kinds of site, and an interstitial lies beside its partner or on an atom beside it. A binding energy is the separate parts' energy less the pair's, so it's positive where they attract. At a fixed charge the parts share it in the cheapest way that their counted states allow, which may leave a hole (h⁺) or an electron (e⁻) to the crystal. At a given Fermi level each has its own stable charge, and electrons come and go at that level. A neutral defect is the lowest of its neutral state and its charged ones with their carriers given to the crystal, at the band's edge or self-trapped. Each charge has the lowest sites, shape and spin that were found for it, so a level may join states on unlike sites. Levels are thermodynamic. Stable charges, structures and unlabelled values are HSE06's. A level at or just beyond an edge is of a localised state, and may lie inside the real gap, above all where HSE06's is too narrow. Another functional's values are for the same charges, from its own valence band, and may lie outside its own gap. They're left out where no such state was obtained in it, or its lowest isn't counted. A state isn't counted if a carrier has over 30% of its weight spread on the far half of the atoms, so shallow, hydrogen-like levels are missing, and such a donor or acceptor shows as charged across the gap. Nor is one in which the host breaks down at an extreme charge, by joining its anions with more holes than the parts bring or by further atoms leaving their sites, though most that have a milder charge's shape do count, as do most pairs with v_O at +2. Such states weren't searched in full. A state's energy is its cell's less the perfect cell's, with its electrons exchanged at the valence band's top and no reservoir for its atoms. Its nearest atoms are in Å from its middle. An atom's moment is the spin in its share of the cell, which can be a neighbour's dangling bond's. A small v is a vacancy.", "notes_with_values_in_HSE06_unless_they_name_another_method": ["Some of these results are doubtful; see the notes after them."], "band_gap_eV": {"HSE06": 1.35, "r2SCAN": 0.96}, "binding_energies": {"at_fixed_charge": [{"reaction": "Se_As(+1) + v_Ga(-1) → Se_As–v_Ga(0)", "binding_eV": {"HSE06": 0.96, "r2SCAN": 0.91, "r2SCAN_in_the_large_cell": 0.95}}, {"reaction": "Se_As(+1) + v_Ga(-2) → Se_As–v_Ga(-1)", "binding_eV": {"HSE06": 1.16, "r2SCAN": 1.16, "r2SCAN_in_the_large_cell": 1.11}}, {"reaction": "Se_As(+1) + v_Ga(-3) → Se_As–v_Ga(-2)", "binding_eV": {"HSE06": 1.39, "r2SCAN": 1.36, "r2SCAN_in_the_large_cell": 1.35}}], "by_fermi_level_in_HSE06": [{"fermi_level": "the valence band's top", "reaction": "Se_As(+1) + v_Ga(0) + e⁻ → Se_As–v_Ga(0)", "binding_eV": {"HSE06": 0.69}}, {"fermi_level": "mid-gap", "reaction": "Se_As(+1) + v_Ga(-2) + e⁻ → Se_As–v_Ga(-2)", "binding_eV": {"HSE06": 1.37}}, {"fermi_level": "the conduction band's bottom", "reaction": "Se_As(+1) + v_Ga(-3) → Se_As–v_Ga(-2)", "binding_eV": {"HSE06": 1.39}}], "between_neutral_defects_in_HSE06": {"binding_eV": {"HSE06": 2.03}, "with_their_carriers_in_the_crystal": ["Se_As(+1)"]}, "further_apart_in_r2SCAN": {"charge": -2, "about": "Some pairings beyond nearest neighbours, on the nearest pair's kinds of site, each relaxed once at its spin, with no search. A negative energy means that it's bound more strongly.", "pairings": [{"sites_apart_Å": 4.7, "energy_above_the_nearest_pair_eV": {"r2SCAN": 0.63}}]}}, "stable_charges_in_HSE06": [0, -1, -2], "charge_transition_levels": [{"transition": "(0/-1)", "above_valence_band_eV": {"HSE06": 0.26, "r2SCAN": 0.11, "r2SCAN_in_the_large_cell": 0.17}, "below_conduction_band_in_HSE06_eV": 1.09}, {"transition": "(-1/-2)", "above_valence_band_eV": {"HSE06": 0.46, "r2SCAN": 0.34, "r2SCAN_in_the_large_cell": 0.32}, "below_conduction_band_in_HSE06_eV": 0.89}], "parts_alone": {"Se_As": {"stable_charges_in_HSE06": [1], "charge_transition_levels": []}, "v_Ga": {"stable_charges_in_HSE06": [0, -1, -2, -3], "charge_transition_levels": [{"transition": "(0/-1)", "above_valence_band_eV": {"HSE06": 0.27}, "below_conduction_band_in_HSE06_eV": 1.08}, {"transition": "(-1/-2)", "above_valence_band_eV": {"HSE06": 0.46, "r2SCAN": 0.35, "r2SCAN_in_the_large_cell": 0.33}, "below_conduction_band_in_HSE06_eV": 0.89}, {"transition": "(-2/-3)", "above_valence_band_eV": {"HSE06": 0.69, "r2SCAN": 0.54, "r2SCAN_in_the_large_cell": 0.55}, "below_conduction_band_in_HSE06_eV": 0.66}]}}, "states": [{"method": "HSE06, with r²SCAN's change to the finer mesh in its energy", "charge": 0, "stable_for_fermi_levels_eV": [0.0, 0.26], "net_spin_μB": 2, "structure": "One Se lies on a 4-fold site of As, with 3 Ga at 2.47 to 2.48 Å. A 4-fold site of Ga is empty, 2.40 Å from the Se. Its largest moments, in μB, are 0.47 on As, 0.46 on As and 0.24 on As.", "energy_eV": {"HSE06": 3172.863}, "of_which_Kumagai_Oba_correction_eV": 0, "nearest_atoms": ["Se 0.69 -0.69 -0.68", "As -1.97 1.97 -0.51", "As 0.61 2.08 2.04", "As -2.08 -0.62 2.05", "Ga 2.17 -2.17 0.65", "Ga -0.66 -2.15 -2.16", "Ga 2.15 0.66 -2.16"], "next_state_found": {"method": "HSE06, with r²SCAN's change to the finer mesh in its energy", "higher_by_eV": {"HSE06": 0.05}, "net_spin_μB": 0, "structure": "One Se lies on a 4-fold site of As, with 3 Ga at 2.47 to 2.49 Å. A 4-fold site of Ga is empty, 2.38 Å from the Se. Its largest moments, in μB, are 0.54 on As and -0.53 on As. With opposed moments it may be a broken-symmetry stand-in, in which case the true spin state and the gaps to other spins may differ."}}, {"method": "HSE06, with r²SCAN's change to the finer mesh in its energy", "charge": -1, "stable_for_fermi_levels_eV": [0.26, 0.46], "net_spin_μB": 1, "structure": "One Se lies on a 4-fold site of As, with 3 Ga at 2.47 to 2.48 Å. A 4-fold site of Ga is empty, 2.40 Å from the Se. Its largest moments, in μB, are 0.27 on As and 0.26 on As.", "energy_eV": {"HSE06": 3173.125}, "of_which_Kumagai_Oba_correction_eV": 0.146, "nearest_atoms": ["Se 0.69 0.69 0.69", "As -1.94 0.54 -1.94", "As 0.56 -2.03 -1.95", "As -1.96 -2.04 0.56", "Ga 2.15 -0.67 2.15", "Ga 2.14 2.17 -0.67", "Ga -0.67 2.17 2.14"]}, {"method": "HSE06, with r²SCAN's change to the finer mesh in its energy", "charge": -2, "stable_for_fermi_levels_eV": [0.46, 1.35], "net_spin_μB": 0, "structure": "One Se lies on a 4-fold site of As, with 3 Ga at 2.47 Å. A 4-fold site of Ga is empty, 2.40 Å from the Se.", "energy_eV": {"HSE06": 3173.588}, "of_which_Kumagai_Oba_correction_eV": 0.445, "nearest_atoms": ["Se 0.69 0.69 0.69", "As -1.93 0.54 -1.93", "As 0.55 -1.94 -1.95", "As -1.95 -1.94 0.55", "Ga 2.15 2.15 -0.68", "Ga -0.68 2.15 2.15", "Ga 2.15 -0.68 2.15"]}], "search": {"charges_tried": [-4, -3, -2, -1, 0, 1, 2, 3, 4], "r2SCAN_relaxations_in_the_small_cell": 440, "r2SCAN_relaxations_in_the_main_cell": 69, "HSE06_relaxations": 7}, "host_crystal": {"lattice": "relaxed in r²SCAN", "primitive_cell_Å": ["2.8335 -2.8335 0.0000", "-2.8335 0.0000 -2.8333", "2.8335 2.8335 0.0000"], "atoms_Å": ["Ga 0.0000 0.0000 0.0000", "As 1.4167 -1.4167 -1.4167"], "static_permittivity_in_r2SCAN_xx_yy_zz": [13.6, 13.6, 13.6], "supercells": {"small": {"atoms": 64, "nearest_image_Å": 11.3}, "main": {"atoms": 216, "nearest_image_Å": 17.0, "matrix": [[3, 6, 3], [3, 0, 3], [3, 0, -3]], "k_point": [0.23, -0.23, -0.25]}, "large": {"atoms": 440, "nearest_image_Å": 23.7}}}, "notes_on_the_results": {"notes_with_values_in_HSE06_unless_they_name_another_method": ["Se_As–v_Ga(0) has another spin within 0.1 eV, so its spin is undecided.", "v_Ga(0) has another spin within 0.1 eV, so its spin is undecided.", "In r²SCAN, at some Fermi levels, the atoms of v_Ga are lower as another defect of charge +1, which isn't counted. There: One As lies on a 4-fold site of Ga, with 3 As at 2.49 Å. A 4-fold site of As is empty, 2.30 Å from the As."]}, "run_times": ["search of many r²SCAN relaxations, four at a time, in the small cell, 14 runs (63 to 64 atoms): 1,008 to 3,223 s each on 16 vCPUs (AMD EPYC).", "r²SCAN relaxation, in the main cell: 72 s on 32 vCPUs (AMD EPYC).", "r²SCAN relaxation, in the main cell, 70 runs: 7 to 20 s each on one H100.", "HSE06 band edges, in the primitive cell (2 atoms): 15 s on 32 vCPUs (AMD EPYC).", "r²SCAN band edges, in the primitive cell, 2 runs (2 atoms): 6 to 25 s each on 32 vCPUs (AMD EPYC).", "HSE06 relaxation, in the main cell, 8 runs: 16 to 71 s each on one H100.", "r²SCAN single point, in the main cell on 2×2×2 k-points: 273 s on 32 vCPUs (AMD EPYC).", "r²SCAN single point, in the main cell on 2×2×2 k-points, 14 runs: 11 to 21 s each on one H100.", "r²SCAN single point, in the main cell, 6 runs: 5 to 9 s each on one H100.", "r²SCAN relaxation, in the large cell, 5 runs: 14 to 64 s each on one H100."]}